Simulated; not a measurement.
{"formula": "ZnS", "space_group": "P6_3mc", "property": "a calculation that gave no result", "of": {"calculation": "a search for hops corrected by DFT", "settings": {"ion": "S", "by": "vacancy", "directions": 1}}, "method": {"name": "a search for hops corrected by DFT, for the crystal as relaxed in r²SCAN", "program": "UPET 0.3.1, and the DFT code"}, "notes": ["The remaining notes are on the crystal's structure and ground state.", "The gap in r²SCAN is typically 20 to 30% too narrow, by our tests."], "structure": {"cell": {"a": 3.806, "c": 6.245}, "sites": [["Zn", "2b", "1/3", "2/3", 0], ["S", "2b", "1/3", "2/3", 0.3743]], "relaxed_in": "r²SCAN", "starting_structure": "a measured one from the Crystallography Open Database"}, "ground_state": {"method": "r²SCAN", "program": "dft", "energy_above_hull_meV_per_atom": 0, "magnetic_order": "none"}, "notes_on_the_results": {"notes": ["No barrier is given for S by vacancies, since DFT didn't settle the saddle in 10 steps from the learned potential's structure. The search ran in the learned potential PET-MAD, in a supercell of 48 atoms that repeats every 9.8 Å, with the crystal's lattice held. The vacancy is made by removing S²⁻, against a uniform background charge. Energies are counted from the vacancy's lowest form, and the potential's values, in the same supercell, are in brackets. Those come from structures that the potential relaxed and DFT didn't. The hops calculated in r²SCAN are one of 3.81 Å along a, with its saddle at 1.63 eV (2.87); one of 3.82 Å, at 3.67 eV (3.28). DFT's steps broke off before they had settled the saddle at 3.67 eV, so that energy is only the last step's, and is no result. The potential's own energies, on structures that it relaxed and DFT didn't, give 2.87 eV in this supercell. Taken as they stand, DFT's give a path in the ab plane at 1.63 eV. That figure comes from a run that broke down, so it is no result. The potential's own figures are also in doubt, since the top of a hop that may decide the barrier changes from 2.87 to 1.34 eV between supercells of 48 and 192 atoms. So large a fall of the potential's barrier probably isn't an effect of the cell's size. In 16 of 18 such falls that we tested, the saddle had slid off as it was relaxed again in the larger cell. Within one search, any second potential only recalculates the energies, with no atom moved, and its figures aren't given here."]}, "run_times": {"this_calculation": ["The learned potential PET-MAD, relaxations and nudged elastic bands for a vacancy's hops (47 atoms, at least 3 paths, minima and saddles relaxed again with 191 atoms): 8.5 min on 16 vCPUs (AMD EPYC).", "The learned potential PET-MAD, finite-difference Hessian to precondition DFT's steps, 3 runs (47 atoms): 36 to 39 s each on 4 vCPUs (AMD EPYC), summing to 1.9 min.", "r²SCAN single point, 24 runs (47 atoms, 1 k-point, charged cell): 18 to 62 s each on 4 vCPUs (Intel Xeon), summing to 12 min.", "Together these used 3.2 vCPU-hours."]}}